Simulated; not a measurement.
{"formula": "RuIrO4", "space_group": "I4_1md", "property": "Mössbauer parameters", "of": {"nucleus": "99Ru"}, "method": {"name": "r²SCAN", "program": "dft", "known_error": "In our tests its isomer shifts missed 11 measured ones by 0.06 mm/s on average, of a range of 1.9."}, "notes": ["The parameters are for atoms at rest. Velocities are for the γ ray of 89.4 keV. The coupling is eQVzz, for the excited level's tabulated quadrupole moment Q of +231 mb (Stone, IAEA, INDC(NDS)-0833, 2021).", "The hyperfine field rests on the calculated magnetic order, leaves out its orbital and dipolar parts, which can be as large, and isn't given as a value. In our tests on two oxides, with parallel spins, it was 0.9 and 2.9 times the measured one.", "The isomer shift is against Ru metal, from the density at the nucleus by a straight line that is fitted to the measured shifts of 11 sites. Four of those are complex ions, which we calculated in salts of our own choice. We haven't compared this nucleus's calculated couplings with measured ones.", "Spin–orbit coupling is left out, which can move the gradients at and beside Ir. In our tests it moved some heavy elements' by next to nothing, and Bi's in Bi₂Se₃ by over half.", "The gradients are those of the magnetic state, whose order, uneven filling of the orbitals or slight distortion can give a site a gradient or an asymmetry that the structure's symmetry forbids.", "The gradient at Ru depends on how its open d shell is filled, which spin–orbit coupling, left out here, can change. In our tests on four salts of Fe with nearly degenerate d orbitals, the splittings were mostly 1.6 to 3 times too large.", "The remaining notes are on the crystal's structure and ground state.", "Without a U, r²SCAN can turn an insulating oxide or halide with moments into a metal.", "The magnetic orders were compared without spin–orbit coupling, which is strong on Ru, and can change which is lowest.", "r²SCAN can give a metal moments that are too large, or that the real one lacks, and can choose the wrong order."], "values": {"sites": {"Ru": {"isomer_shift_mm_per_s": -0.27, "quadrupole_coupling_mm_per_s": 0.92, "Vzz_1e21_V_per_m2": 11.9, "asymmetry": 0.54, "Vzz_axis": "at right angles to c (towards a neighbouring O)", "contact_hyperfine_field_T": null}}}, "structure": {"cell": {"a": 6.344, "c": 6.286}, "sites": [["Ru", "4a", 0, 0, 0], ["Ir", "4a", 0, 0, 0.4986], ["O", "8b", 0, 0.1926, 0.7502], ["O", "8b", 0, 0.1926, 0.2484]], "relaxed_in": "r²SCAN", "starting_structure": "a calculated one from the Open Quantum Materials Database"}, "ground_state": {"method": "r²SCAN", "program": "dft", "energy_above_hull_meV_per_atom": 0, "magnetic_order": "antiferromagnetic"}, "notes_on_the_results": {"notes": ["At Ru the calculation gives a contact hyperfine field of size 22.2 T.", "By Löwdin's projections, Ru's d orbitals hold 6.29 electrons, and dxy + dx²−y² − (dxz + dyz)/2 − dz² is +0.45, with z along the axis of Vzz. These counts move charge from anions to cations, so they compare only between sites with like neighbours, and to about 0.03 electron. A positive imbalance makes Vzz more positive, but uneven p orbitals, which aren't counted, often outweigh it.", "The remaining notes are on the crystal's structure and ground state.", "Spin–orbit coupling takes the ground state's density of states at the Fermi level from 0.23 to 0.28 per eV per atom."]}, "run_times": {"this_property": ["r²SCAN single point with electric field gradients, 2 runs (12 atoms, spin-polarised): 53 s (1,372 k-points) and 72 s (9×9×9 k-mesh) on 16 vCPUs (AMD EPYC).", "r²SCAN single point (12 atoms, 9×9×9 k-mesh, spin-polarised): 86 s on 16 vCPUs (AMD EPYC).", "Together these used 56 vCPU-minutes."]}}